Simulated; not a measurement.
{"layers_of": "CO", "formula": "CO", "series": "Only the coverage changes.", "face": "CoSi₂(111)", "about": "Part of a network of reactions for the thermal atomic layer deposition of CoSi2 on itself. The slab was cut from the crystal at rev-vdW-DF2's lattice (a = 5.349 Å), and is 10.7 Å thick, with its lowest 50% of atoms held and Si outermost. In rev-vdW-DF2 it had the lowest surface energy of 18 endings of 9 low-index faces that aren't polar, each in its smallest cell, at chemical potentials midway between those of the film's equilibria with its two neighbouring solids. In rev-vdW-DF2's tests of this slab with Cl, CO and an adatom, a finer k-mesh than the energies' moved an energy of adsorption by up to 0.02 eV (1.6%), a wider cell (where the site was the same) by 0.01 eV (1.2%), and more held layers by 0.09 eV (7.5%), where the percentages are of those energies' mean size.", "method": "Plane-wave PAW DFT in our DFT code. rev-vdW-DF2 made the structures and vibrations, from starts that learned potentials proposed, and r²SCAN+rVV10, optB88-vdW and RPBE are single points on those structures. optB88-vdW is close kin to rev-vdW-DF2, so their agreement shows little. RPBE has no dispersion, so it binds large fragments too weakly, to the slab and to each other. A star marks what is adsorbed. Energies are electronic, with no zero-point energy unless they say so. PET-MAD ran with D3 dispersion. The slab is Co36Si72, with its lowest 54 atoms held, in a cell of 1.12 nm² by 27.5 Å, with a dipole correction. Its k-mesh is 2×2 shifted for structures and 3×3 shifted for energies, which are extrapolated from a Gaussian smearing of 0.2 eV. Each energy had a search for lower electronic states. rev-vdW-DF2's also tested for a magnet, and the other methods have spin only where it found one. Each layer is the lowest that was found with every copy whole and touching the slab, and with no atom of the slab over about 1.8 Å from its site. It has to repeat with the cell, so an order that doesn't fit is missed. Copies may not come within bonding distance, of about 1.25 single bonds, except by metal, Si or B atoms, or as bare P. Nothing here tests a layer against breaking up, or against a compound of the film.", "known_errors": ["Against 9 binding energies of H, O and small molecules on Ru, Rh and Ir, derived from measurements, the mean absolute error was 0.33 eV (29% of the mean size) in rev-vdW-DF2, 0.49 (43%) in r²SCAN+rVV10, 0.33 (29%) in optB88-vdW and 0.29 (25%) in RPBE. In rev-vdW-DF2, all of them were too strong. RPBE's error is mostly that of NH₃ and two alkanes, which it binds too weakly or not at all. In rev-vdW-DF2, 7 differences between them of over 0.2 eV (0.61 on average) were 25% off, and 100% had the right sign. So rev-vdW-DF2 missed our pass mark (0.2 eV and 25%, with differences under 50% off and 85% right in sign). Trends between faces are barely tested. No measured case had a halogen, a precursor or a large ligand, or was on Mo or a compound.", "Against the 7 densest layers seen in vacuum on Ru and Rh, the mean absolute error was 0.10 of a layer (17% of the mean size) in rev-vdW-DF2, 0.14 (23%) in r²SCAN+rVV10, 0.10 (17%) in optB88-vdW and 0.08 (14%) in RPBE. Ours end where one more molecule binds by under 30 kT, partly at assumed temperatures, and Cl's and Br's were 56% and 31% too dense in rev-vdW-DF2, though slow sticking may limit the measured ones. Against 2 measured falls of binding with coverage on Ru, the mean absolute error was 0.18 eV (41% of the mean size) in rev-vdW-DF2, 0.15 (34%) in r²SCAN+rVV10, 0.18 (40%) in optB88-vdW and 0.07 (16%) in RPBE. So rev-vdW-DF2 met our pass mark (20% in the layers, and 0.2 eV and 50% in the falls). No measured case was of a large ligand, or on Mo or a compound.", "For 42 random fragments and faces, a search twice as long from another seed differed by 0.010 eV a copy on average over 216 counts (4% of their mean change with coverage), and 0.24 at worst, where no atom of the slab had moved by over 0.8 Å. Where one had, it was 0.037 eV a copy on average over 69 counts (11% of their mean change with coverage), and 0.23 at worst.", "In 54 random cases with no spin in the narrower cells, VASP's r²SCAN+rVV10 gave the changes in a copy's mean energy with coverage within 0.011 eV of this program's on average (2.4% of their mean size), and 0.05 eV at worst."], "search": "At each count the learned potential PET-MAD began 80 to 96 relaxations, of ordered and random arrangements and of changes to the lowest. Another learned potential also ranked the lowest, with short anneals. DFT relaxed up to 4 of each count, and a lower one may exist.", "reaction": "CO(g) → CO*", "how_to_read": "A further copy's energy is the mean for those added since the row before. Structures have z from the clean slab's highest atom. Only the last listed copy vibrates, with everything else still, and it needn't be a typical one.", "clean_face_in_rev-vdW-DF2": {"sides_Å": [[11.35, 0.0], [-5.67, 9.83]], "repeats_of_its_smallest_cell": 9, "work_function_eV": 5.15, "highest_atoms_Å": "Si 0.03 2.17 -1.44; Si -1.86 5.44 -1.44; Si -3.75 8.72 -1.44; Si 3.81 2.17 -1.44; Si 1.92 5.44 -1.44; Si 0.03 8.72 -1.44; Si 7.59 2.17 -1.44; Si 5.70 5.44 -1.44; Si 3.81 8.72 -1.44; Co 1.92 1.08 -0.68; Co 0.03 4.35 -0.68; Co -1.86 7.63 -0.68; Co 5.70 1.08 -0.68; Co 3.81 4.35 -0.68; Co 1.92 7.63 -0.68; Co 9.48 1.08 -0.68; Co 7.59 4.35 -0.68; Co 5.70 7.63 -0.68; Si 11.37 -0.01 0.00; Si 9.48 3.26 0.00; Si 7.59 6.54 0.00; Si 3.80 -0.01 0.00; Si 1.91 3.26 0.00; Si 0.02 6.54 0.00; Si 7.59 -0.01 0.00; Si 5.70 3.26 0.00; Si 3.80 6.54 0.00"}, "layers": [{"copies": 1, "per_nm²": 0.9, "each_further_copy_eV": {"rev-vdW-DF2": -1.53, "r²SCAN+rVV10": -1.75, "optB88-vdW": -1.45, "RPBE": -1.16, "range": "0.59 eV, 40% of their mean size (0.30 eV without RPBE)", "signs": "agree"}, "in_rev-vdW-DF2": {"copies_by_their_bonds": {"C to 1 Co": 1}, "bonds_to_the_slab_Å": {"C–Co": "1.75"}, "mean_bader_charge_e": -0.3, "work_function_eV": 5.25, "largest_move_of_a_slab_atom_Å": 0.32, "the_last_copy's_wavenumbers_cm-1": "76 77 429 430 443 1952", "structure_Å": "C -1.86 7.64 1.40; O -1.85 7.64 2.56"}}, {"copies": 4, "per_nm²": 3.6, "each_further_copy_eV": {"rev-vdW-DF2": -1.28, "r²SCAN+rVV10": -1.53, "optB88-vdW": -1.19, "RPBE": -0.91, "range": "0.62 eV, 51% of their mean size (0.34 eV without RPBE)", "signs": "agree"}, "mean_of_all_copies_eV": {"rev-vdW-DF2": -1.34, "r²SCAN+rVV10": -1.58, "optB88-vdW": -1.25, "RPBE": -0.97}, "in_rev-vdW-DF2": {"copies_by_their_bonds": {"C to 1 Co": 4}, "bonds_to_the_slab_Å": {"C–Co": "1.75"}, "to_the_nearest_other_copy_Å": "3.80 to 3.82", "mean_bader_charge_e": -0.29, "work_function_eV": 5.38, "largest_move_of_a_slab_atom_Å": 0.37, "the_last_copy's_wavenumbers_cm-1": "72 73 425 426 450 1954", "structure_Å": "C -0.08 4.38 1.41; O -0.11 4.37 2.57; C 5.67 1.16 1.41; O 5.67 1.18 2.57; C 5.68 7.61 1.41; O 5.69 7.59 2.57; C 1.87 1.11 1.43; O 1.87 1.12 2.59"}}, {"copies": 6, "per_nm²": 5.4, "each_further_copy_eV": {"rev-vdW-DF2": -0.85, "r²SCAN+rVV10": -0.98, "optB88-vdW": -0.8, "RPBE": -0.48, "range": "0.50 eV, 64% of their mean size (0.18 eV without RPBE)", "signs": "agree"}, "mean_of_all_copies_eV": {"rev-vdW-DF2": -1.18, "r²SCAN+rVV10": -1.38, "optB88-vdW": -1.1, "RPBE": -0.81}, "in_rev-vdW-DF2": {"copies_by_their_bonds": {"C to 1 Co": 6}, "bonds_to_the_slab_Å": {"C–Co": "1.74"}, "to_the_nearest_other_copy_Å": "3.77 to 3.78", "mean_bader_charge_e": -0.28, "work_function_eV": 5.45, "largest_move_of_a_slab_atom_Å": 0.41, "the_last_copy's_wavenumbers_cm-1": "68 71 419 420 456 1956", "structure_Å": "C 9.44 1.10 1.47; O 9.44 1.11 2.63; C -1.91 7.66 1.47; O -1.91 7.66 2.64; C 7.54 4.39 1.47; O 7.54 4.40 2.64; C 1.87 1.11 1.47; O 1.87 1.12 2.64; C 1.87 7.67 1.47; O 1.87 7.67 2.64; C 3.77 4.38 1.47; O 3.77 4.38 2.64"}}, {"copies": 9, "per_nm²": 8.1, "each_further_copy_eV": {"rev-vdW-DF2": -0.46, "r²SCAN+rVV10": -0.58, "optB88-vdW": -0.42, "RPBE": 0.06, "range": "0.64 eV, 168% of their mean size (0.16 eV without RPBE)", "signs": "differ, but only by RPBE's"}, "mean_of_all_copies_eV": {"rev-vdW-DF2": -0.94, "r²SCAN+rVV10": -1.12, "optB88-vdW": -0.88, "RPBE": -0.52}, "in_rev-vdW-DF2": {"copies_by_their_bonds": {"C to 1 Co": 6, "C to 1 Co and 1 Si": 2, "C to 1 Si": 1}, "bonds_to_the_slab_Å": {"C–Co": "1.74 to 1.97", "C–Si": "1.88 to 1.89"}, "to_the_nearest_other_copy_Å": "2.88 to 3.65", "mean_bader_charge_e": -0.4, "work_function_eV": 5.68, "largest_move_of_a_slab_atom_Å": 0.43, "the_last_copy_is_bonded": "C to 1 Co", "the_last_copy's_wavenumbers_cm-1": "85 93 418 433 442 1945", "structure_Å": "C 9.36 1.10 1.48; O 9.32 1.10 2.65; C 0.05 4.34 1.43; O 0.06 4.34 2.59; C 5.65 7.69 1.41; O 5.65 7.69 2.57; C 5.50 2.55 1.79; O 5.38 2.13 2.85; C 1.93 1.06 1.46; O 1.96 1.06 2.63; C 7.63 4.53 1.46; O 7.71 4.61 2.62; C -1.28 7.29 1.23; O -1.55 7.47 2.37; C 3.78 5.11 1.23; O 3.83 4.83 2.38; C 1.92 7.69 1.38; O 1.94 7.71 2.54"}}, {"copies": 11, "per_nm²": 9.9, "each_further_copy_eV": {"rev-vdW-DF2": -0.41, "r²SCAN+rVV10": -0.57, "optB88-vdW": -0.36, "RPBE": 0.32, "range": "0.89 eV, 214% of their mean size (0.21 eV without RPBE)", "signs": "differ, but only by RPBE's"}, "mean_of_all_copies_eV": {"rev-vdW-DF2": -0.84, "r²SCAN+rVV10": -1.02, "optB88-vdW": -0.78, "RPBE": -0.37}, "in_rev-vdW-DF2": {"copies_by_their_bonds": {"C to 1 Co": 5, "C to 1 Co and 1 Si": 4, "C to 1 Si": 2}, "bonds_to_the_slab_Å": {"C–Co": "1.75 to 1.96", "C–Si": "1.87 to 1.92"}, "to_the_nearest_other_copy_Å": "2.50 to 3.26", "mean_bader_charge_e": -0.47, "work_function_eV": 5.83, "largest_move_of_a_slab_atom_Å": 0.38, "the_last_copy_is_bonded": "C to 1 Co", "the_last_copy's_wavenumbers_cm-1": "87 139 419 429 434 1946", "structure_Å": "C 2.96 4.17 1.18; O 3.00 4.55 2.31; C 8.35 4.09 1.20; O 8.30 4.39 2.35; C -1.85 10.24 1.90; O -1.80 10.62 2.98; C 1.12 0.89 1.20; O 1.17 1.22 2.34; C 5.63 3.61 1.96; O 5.61 4.08 3.00; C 6.50 0.91 1.17; O 6.52 1.30 2.31; C 1.88 7.67 1.42; O 1.86 7.71 2.57; C -1.86 7.45 1.43; O -1.83 7.31 2.59; C -0.02 4.32 1.29; O -0.02 4.32 2.45; C 5.66 7.67 1.40; O 5.66 7.69 2.56; C 9.49 1.01 1.27; O 9.49 0.99 2.43"}}, {"copies": 13, "per_nm²": 11.7, "each_further_copy_eV": {"rev-vdW-DF2": -0.36, "r²SCAN+rVV10": -0.47, "optB88-vdW": -0.37, "RPBE": 0.35, "range": "0.82 eV, 212% of their mean size (0.11 eV without RPBE)", "signs": "differ, but only by RPBE's"}, "mean_of_all_copies_eV": {"rev-vdW-DF2": -0.77, "r²SCAN+rVV10": -0.93, "optB88-vdW": -0.72, "RPBE": -0.26}, "in_rev-vdW-DF2": {"copies_by_their_bonds": {"C to 1 Si": 5, "C to 1 Co and 1 Si": 5, "C to 1 Co": 3}, "bonds_to_the_slab_Å": {"C–Co": "1.76 to 1.93", "C–Si": "1.85 to 2.03"}, "to_the_nearest_other_copy_Å": "2.72 to 2.96", "mean_bader_charge_e": -0.5, "work_function_eV": 5.75, "largest_move_of_a_slab_atom_Å": 0.23, "the_last_copy_is_bonded": "C to 1 Co and 1 Si", "the_last_copy's_wavenumbers_cm-1": "139 241 376 407 469 1787", "structure_Å": "C -0.25 6.71 1.80; O -0.36 6.79 2.94; C 1.77 1.23 1.31; O 1.65 1.31 2.46; C 1.68 9.77 1.92; O 1.44 9.64 3.03; C 5.51 7.68 1.31; O 5.39 7.74 2.46; C 2.59 7.15 1.20; O 2.45 7.11 2.38; C 3.78 4.38 1.22; O 3.77 4.40 2.38; C 6.88 4.19 1.22; O 6.73 4.31 2.39; C 0.79 4.03 1.20; O 0.76 4.18 2.38; C -1.92 3.47 1.92; O -1.91 3.73 3.04; C 10.11 0.71 1.17; O 9.94 0.80 2.35; C -1.83 9.36 1.80; O -1.76 9.16 2.93; C -3.34 6.71 1.80; O -3.12 6.72 2.93; C 5.46 1.79 1.21; O 5.26 1.84 2.37"}}, {"copies": 14, "per_nm²": 12.6, "each_further_copy_eV": {"rev-vdW-DF2": 0.4, "r²SCAN+rVV10": 0.27, "optB88-vdW": 0.5, "RPBE": 1.3, "range": "1.03 eV, 167% of their mean size (0.23 eV without RPBE)", "signs": "agree"}, "mean_of_all_copies_eV": {"rev-vdW-DF2": -0.68, "r²SCAN+rVV10": -0.85, "optB88-vdW": -0.63, "RPBE": -0.14}, "in_rev-vdW-DF2": {"copies_by_their_bonds": {"C to 1 Co and 1 Si": 8, "C to 1 Si": 5, "C to 1 Co": 1}, "bonds_to_the_slab_Å": {"C–Co": "1.76 to 1.93", "C–Si": "1.84 to 2.42"}, "to_the_nearest_other_copy_Å": "2.00 to 2.73", "mean_bader_charge_e": -0.49, "work_function_eV": 5.56, "largest_move_of_a_slab_atom_Å": 0.33, "the_last_copy_is_bonded": "C to 1 Co and 1 Si", "the_last_copy's_wavenumbers_cm-1": "170 202 428 435 470 1900", "structure_Å": "C 1.30 6.95 1.04; O 1.69 6.56 2.14; C 7.48 5.09 1.11; O 7.38 4.90 2.28; C 9.98 0.37 1.10; O 9.72 0.03 2.22; C 1.42 0.90 1.31; O 1.26 0.85 2.47; C 4.35 4.28 1.30; O 4.58 4.26 2.45; C 3.67 6.86 2.13; O 4.04 7.00 3.21; C 1.69 9.56 2.04; O 1.34 9.14 3.05; C 3.97 0.19 1.92; O 4.11 0.38 3.04; C 5.95 1.98 1.11; O 6.30 1.93 2.25; C 6.16 7.75 1.20; O 6.44 7.88 2.33; C 9.13 2.84 1.86; O 9.00 2.56 2.96; C -1.97 7.42 1.29; O -1.97 7.26 2.44; C 1.92 3.49 1.96; O 1.97 3.55 3.10; C -0.35 4.65 1.30; O -0.51 4.85 2.44"}}, {"copies": 15, "per_nm²": 13.5, "each_further_copy_eV": {"rev-vdW-DF2": 1.02, "r²SCAN+rVV10": 0.91, "optB88-vdW": 1.09, "RPBE": 1.89, "range": "0.98 eV, 80% of their mean size (0.18 eV without RPBE)", "signs": "agree"}, "mean_of_all_copies_eV": {"rev-vdW-DF2": -0.57, "r²SCAN+rVV10": -0.73, "optB88-vdW": -0.52, "RPBE": -0.01}, "in_rev-vdW-DF2": {"copies_by_their_bonds": {"C to 1 Co and 1 Si": 9, "C to 1 Si": 6}, "bonds_to_the_slab_Å": {"C–Co": "1.75 to 1.87", "C–Si": "1.86 to 2.37"}, "to_the_nearest_other_copy_Å": "1.93 to 2.67", "mean_bader_charge_e": -0.47, "work_function_eV": 5.37, "largest_move_of_a_slab_atom_Å": 0.36, "the_last_copy_is_bonded": "C to 1 Co and 1 Si", "the_last_copy's_wavenumbers_cm-1": "172 240 401 426 476 1858", "structure_Å": "C 1.77 7.13 1.28; O 1.63 6.81 2.40; C -3.50 7.09 1.78; O -3.36 7.44 2.86; C 6.99 4.63 1.21; O 6.62 4.76 2.31; C 9.86 0.97 1.31; O 10.12 0.94 2.45; C 1.63 0.75 1.31; O 1.50 0.55 2.45; C 4.02 3.84 1.30; O 4.10 3.53 2.42; C 4.27 6.50 2.18; O 4.16 6.10 3.24; C 1.80 9.76 2.10; O 2.01 9.42 3.18; C 4.13 0.13 2.02; O 4.22 0.65 3.04; C 6.07 1.91 1.01; O 6.58 1.82 2.11; C 5.51 8.40 1.01; O 5.17 8.21 2.17; C 9.03 3.29 1.98; O 8.86 3.32 3.11; C -1.00 7.62 0.99; O -0.78 8.12 2.09; C 1.51 3.33 1.97; O 1.27 3.29 3.09; C -0.35 4.95 1.30; O -0.59 5.20 2.43"}}, {"copies": 16, "per_nm²": 14.3, "mean_of_all_copies_eV": {"rev-vdW-DF2": -0.49, "r²SCAN+rVV10": -0.63, "optB88-vdW": -0.44, "RPBE": 0.12}, "in_rev-vdW-DF2": {"copies_by_their_bonds": {"C to 1 Co and 1 Si": 6, "C to 1 Si": 5, "C to 2 Co and 3 Si; O to 1 Si": 3, "C to 1 Co": 2}, "bonds_to_the_slab_Å": {"C–Co": "1.76 to 2.13", "C–Si": "1.78 to 2.41", "O–Si": "1.71 to 1.72"}, "to_the_nearest_other_copy_Å": "2.18 to 2.87", "mean_bader_charge_e": -0.78, "work_function_eV": 5.18, "largest_move_of_a_slab_atom_Å": 1.05, "the_last_copy_is_bonded": "C to 1 Co and 1 Si", "the_last_copy's_wavenumbers_cm-1": "136 257 421 452 565 1588", "structure_Å": "C 3.95 4.49 1.24; O 4.09 4.60 2.39; C -2.77 6.02 0.36; O -2.07 5.41 1.49; C 7.04 6.42 2.83; O 7.13 6.46 3.95; C 9.20 3.27 2.84; O 9.38 3.26 3.96; C 5.70 1.10 1.18; O 5.73 1.10 2.34; C 8.61 0.76 1.14; O 8.61 1.04 2.32; C 4.72 7.35 1.12; O 4.70 7.74 2.28; C -0.88 2.73 0.30; O -0.20 2.17 1.47; C -4.71 9.16 0.34; O -4.03 8.56 1.46; C -1.59 8.41 1.16; O -1.39 8.21 2.31; C 1.52 3.47 1.84; O 1.49 3.70 2.96; C 1.87 7.88 1.23; O 1.94 8.01 2.38; C 5.47 9.85 2.83; O 5.57 9.82 3.96; C 2.59 1.12 1.32; O 2.86 1.18 2.45; C -0.02 6.08 1.84; O 0.18 5.87 2.96; C 6.75 3.94 1.17; O 6.82 4.11 2.38"}}], "denser_layers": "With 17 copies DFT's relaxations left no such layer: a copy rose out of contact with the slab (1 start). Beyond 14 in the cell further copies are unbound against CO(g) in every method, so those rows are forced packings. A real layer may saturate well before that, or take up more by rebuilding the face further.", "lower_structures": ["In rev-vdW-DF2, with 15 in the cell, a start in which two copies came within bonding distance ended 1.76 eV a cell lower, so that layer is at best metastable.", "In rev-vdW-DF2, with 16 in the cell, a start in which a copy rose out of contact with the slab ended 1.11 eV a cell lower, so that layer is at best metastable."], "whether_the_methods_agree_on_further_copies": {"margin_eV": 0.05, "on_each_member's_sign": {"agree": 5, "disagree": 3}, "on_each_pair's_order": {"agree": 25, "disagree": 0, "too_close_to_tell": 3}}, "doubts": ["Some of these results are doubtful; see the notes after them."], "notes_on_the_results": {"doubts": ["With 16 in the cell, atoms of the slab move by up to 1.1 Å, which the listed structures don't show. So those energies include a lifting of atoms or a rebuilding of the face, which wasn't searched for itself. They can lie several eV a cell above the lowest, so no further copy's energy is listed between such a row and the next."]}, "run_times": ["a search for a fragment's layers with the learned potential PET-MAD (144 atoms): 5,457 s on 16 vCPUs (AMD EPYC).", "anneals by molecular dynamics, and relaxations with a learned potential, and not DFT, 10 runs (110 to 142 atoms): 95 to 176 s each on one shared H100.", "relaxations with a learned potential, and not DFT, 10 runs (110 to 142 atoms): 1 to 6 s each on one shared H100.", "rev-vdW-DF2 relaxation of a slab in our DFT code, 35 runs (108 to 142 atoms): 32 to 645 s each on 16 vCPUs (AMD EPYC).", "rev-vdW-DF2 single point on a slab in our DFT code, with a search for lower electronic states, 11 runs (108 to 140 atoms): 19 to 593 s each on 16 vCPUs (AMD EPYC).", "r²SCAN+rVV10 single point on a slab in our DFT code, with a search for lower electronic states, 10 runs (108 to 140 atoms): 115 to 297 s each on 16 vCPUs (AMD EPYC).", "optB88-vdW single point on a slab in our DFT code, with a search for lower electronic states, 10 runs (108 to 140 atoms): 45 to 91 s each on 16 vCPUs (AMD EPYC).", "RPBE single point on a slab in our DFT code, with a search for lower electronic states, 10 runs (108 to 140 atoms): 34 to 72 s each on 16 vCPUs (AMD EPYC).", "rev-vdW-DF2 force constants of an adsorbate by finite differences in our DFT code, 9 runs (110 to 140 atoms): 224 to 305 s each on 16 vCPUs (AMD EPYC)."]}